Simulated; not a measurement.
{"formula": "BaSrCa2Pd", "space_group": "P4/mmm", "property": "Bader charges", "method": {"name": "r²SCAN, with Bader's analysis of the density", "program": "our DFT code", "known_error": "In our tests on over 100 crystals, our DFT code's and VASP's mean charges of an element differed by 0.01 e in the median, and by about 0.3 e at most, in perchlorates, where our DFT code's match a calculation with all the electrons."}, "notes": ["A Bader charge is not an oxidation state: in a salt it's usually smaller, and in an alloy it also counts how the atoms share the space.", "Our own script averages the atoms' charges, and gives any maximum of the density on a bond between two like atoms of a non-metal or metalloid to those atoms.", "The remaining notes are on the crystal's structure and ground state.", "r²SCAN can give a metal moments that are too large, or that the real one lacks, and can choose the wrong order."], "caution": "Some of these results are doubtful; see the notes after them.", "structure": {"cell": {"a": 5.86, "c": 6.052}, "sites": [["Ba", "1a", 0, 0, 0], ["Sr", "1c", 0.5, 0.5, 0], ["Ca", "2e", 0, 0.5, 0.5], ["Pd", "1d", 0.5, 0.5, 0.5]], "relaxed_in": "r²SCAN", "starting_structure": "a calculated one from the Alexandria database"}, "values": {"mean_charges_e": null}, "ground_state": {"method": "r²SCAN", "program": "our DFT code", "energy_above_hull_meV_per_atom": 42, "magnetic_order": "ferromagnetic"}, "notes_on_the_results": {"notes": ["A run for this analysis departs from the ground state's: a moment differs by 0.55 μB. So one of the two isn't converged, or they are in different states. For that reason its figures, which follow, don't count as the crystal's values.", "Bader charges, in e, as each element's mean: Ba +0.57, Sr +1.02, Ca +0.79 and Pd −3.03.", "The density has maxima away from the nuclei, whose 0.14 electrons per formula unit belong to no atom.", "The atoms' regions have mean volumes, in Å³, of: Ba 48.0, Sr 29.3, Ca 30.2 and Pd 66.8."]}, "run_times": {"this_property": ["Our DFT code, r²SCAN single point with Bader charges, 2 runs (5 atoms, 432 k-points, spin-polarised): 91 to 99 s each on 4 vCPUs (Intel Xeon)."]}}